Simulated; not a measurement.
{"material": "amorphous Ti₀.₇Al₀.₃O₁.₃₅N₀.₃₄ on Si", "family": "amorphous insulators on silicon, germanium and other cubic channels", "design": {"channel": "Si", "host": "Ti", "guest": "Al", "share": 0.3, "nitrogen": 0.2}, "what": "one periodic stack of amorphous Ti₀.₇Al₀.₃O₁.₃₅N₀.₃₄ and Si(001), with two interfaces", "formula": "Al14Ti32N18O74Si88", "method": "A stack is periodic, with two abrupt interfaces on Si(001), and has no native oxide, interlayer, hydrogen or fixed charge. The insulator has just enough extra anions to take the electrons of the faces' cut bonds. The insulator was melted and quenched between the faces by the learned potential PET-MAD, with every mass set to 25 u, under restraints that keep the channel whole, its back bonds free of anions, the anions apart and the film unpolarised. Then r²SCAN relaxed it for up to about eight steps at one k-point, with the channel's inner planes held, and lined up the two sides by the potentials at their atoms. The insulator's edges are medians over 6 cells of the glass alone, which PET-MAD quenched and r²SCAN relaxed. They are from PBE0 with 1/ε∞ of exact exchange, in one snapshot of PET-MAD's zero-point and 300 K vibrations. The channel's edges are HSE06's at r²SCAN's lattice, with the valence edge raised as spin–orbit coupling raises r²SCAN's. The code is our DFT code, but for the channel's lattice and spin–orbit shift and the glass's ε∞, which are VASP's.", "check_against_measurements": {"summary": "This method failed its check, against internal photoemission from one group on 12 channels and photoemission from seven groups on silicon. Between channels, a change in the insulator's conduction edge over the channel's valence edge was 0.68 eV off (root mean square), where 0.5 was allowed and predicting no change gives 0.70. A change of insulator was 0.69 eV off for electrons, against 0.64, and 0.87 for holes, against 0.92. Without silica, both were about twice as far off as predicting no change. Against internal photoemission, the conduction edges of insulators other than silica lay 0.5 eV too low on silicon, on average, and 0.5 eV too high on germanium. Barriers for holes were 0.7 eV too high on average, and Al₂O₃'s and HfO₂'s on silicon 0.9 to 2.3 eV too high. Nine of the alloy channels weren't compared, SiGe among them. The channel's gap, which the barrier for electrons subtracts, is unchecked, as are the density, the permittivity and the bonds.", "properties": {}}, "caveats": ["The potential feels no long-range field, and it sets where the ions near the interface end up, and so the interface's dipole. Melting eight pairs again in r²SCAN moved their mean barriers by up to 0.7 eV, and the standard errors leave that out.", "A stack has a gap if r²SCAN gives it over 0.3 eV at its one k-point. The others are averaged in, and the mean is unsound if they are the majority.", "By our own rule, a cell is partly crystallised if its cations' strongest Bragg peak is over half a perfect crystal's. Glassy ones have 0.15 to 0.4 of it, and some lie between.", "The hybrid's gaps of these glasses can miss those of real films by about 2 eV either way. Silica's is 9.9 eV against a measured 8.9 (Afanas'ev and Stesmans, 2000)."], "against_photoemission": "This very pair wasn't compared. In the check's TiO₂ on Si, the barrier for holes is 1.13 eV above one group's measured value. Nitrogen moves the valence edge, and this design may miss by another amount.", "this_stack": {"electron_barrier_ev": null, "hole_barrier_ev": null, "r2scan_gap_at_one_k_point_ev": 0.167}, "mean_of_all_stacks": {"electron_barrier_ev": null, "hole_barrier_ev": null, "percent_with_a_gap": 0.0}, "partly_crystallised": false, "strongest_bragg_peak_of_the_cations": 0.214, "mean_atom_of_the_channel_faces": {"bonds_to_insulator_anions": 2.0, "bonds_to_insulator_cations": 0.062, "bonds_along_the_face": 0.0, "share_with_under_four_bonds": 0.0}, "largest_force_left_ev_angstrom": 0.603, "quench_ps": 14.1, "structure_from_learned_potential": {"lattice_angstrom": [[10.88, 0.0, 0.0], [0.0, 10.88, 0.0], [0.0, 0.0, 30.59]], "sites_fractional": [["Si", 0.0282, 0.0253, 0.4434], ["Si", 0.2307, 0.246, 0.4448], ["Si", 0.0127, 0.537, 0.4587], ["Si", 0.2269, 0.74, 0.4476], ["Si", 0.5259, 0.0291, 0.442], ["Si", 0.7283, 0.2343, 0.437], ["Si", 0.5166, 0.5305, 0.4441], ["Si", 0.7203, 0.7408, 0.4442], ["Si", 0.1142, 0.3898, 0.4056], ["Si", 0.3758, 0.1357, 0.4011], ["Si", 0.125, 0.876, 0.4], ["Si", 0.3693, 0.6329, 0.4016], ["Si", 0.6196, 0.3834, 0.3987], ["Si", 0.8787, 0.1251, 0.3987], ["Si", 0.6219, 0.8803, 0.3978], ["Si", 0.8756, 0.6309, 0.4058], ["Si", 0.0025, 0.2569, 0.3568], ["Si", 0.2534, 0.0024, 0.3568], ["Si", 0.9977, 0.7506, 0.3571], ["Si", 0.248, 0.5007, 0.3579], ["Si", 0.4992, 0.2544, 0.3549], ["Si", 0.7537, 0.9996, 0.3548], ["Si", 0.4966, 0.7517, 0.3554], ["Si", 0.7553, 0.5045, 0.3574], ["Si", 0.125, 0.125, 0.3112], ["Si", 0.375, 0.375, 0.3112], ["Si", 0.125, 0.625, 0.3112], ["Si", 0.375, 0.875, 0.3112], ["Si", 0.625, 0.125, 0.3112], ["Si", 0.875, 0.375, 0.3112], ["Si", 0.625, 0.625, 0.3112], ["Si", 0.875, 0.875, 0.3112], ["Si", 0.0, 0.0, 0.2667], ["Si", 0.25, 0.25, 0.2667], ["Si", 0.0, 0.5, 0.2667], ["Si", 0.25, 0.75, 0.2667], ["Si", 0.5, 0.0, 0.2667], ["Si", 0.75, 0.25, 0.2667], ["Si", 0.5, 0.5, 0.2667], ["Si", 0.75, 0.75, 0.2667], ["Si", 0.125, 0.375, 0.2223], ["Si", 0.375, 0.125, 0.2223], ["Si", 0.125, 0.875, 0.2223], ["Si", 0.375, 0.625, 0.2223], ["Si", 0.625, 0.375, 0.2223], ["Si", 0.875, 0.125, 0.2223], ["Si", 0.625, 0.875, 0.2223], ["Si", 0.875, 0.625, 0.2223], ["Si", 0.0, 0.25, 0.1778], ["Si", 0.25, 0.0, 0.1778], ["Si", 0.0, 0.75, 0.1778], ["Si", 0.25, 0.5, 0.1778], ["Si", 0.5, 0.25, 0.1778], ["Si", 0.75, 0.0, 0.1778], ["Si", 0.5, 0.75, 0.1778], ["Si", 0.75, 0.5, 0.1778], ["Si", 0.125, 0.125, 0.1334], ["Si", 0.375, 0.375, 0.1334], ["Si", 0.125, 0.625, 0.1334], ["Si", 0.375, 0.875, 0.1334], ["Si", 0.625, 0.125, 0.1334], ["Si", 0.875, 0.375, 0.1334], ["Si", 0.625, 0.625, 0.1334], ["Si", 0.875, 0.875, 0.1334], ["Si", 0.9956, 0.0024, 0.0877], ["Si", 0.2533, 0.2511, 0.0886], ["Si", 0.9967, 0.5008, 0.0887], ["Si", 0.2567, 0.7501, 0.0891], ["Si", 0.5019, 0.995, 0.0861], ["Si", 0.7601, 0.2436, 0.0872], ["Si", 0.5031, 0.4946, 0.0874], ["Si", 0.7476, 0.7543, 0.087], ["Si", 0.1239, 0.3749, 0.0454], ["Si", 0.3838, 0.132, 0.0434], ["Si", 0.1312, 0.881, 0.0478], ["Si", 0.3821, 0.6267, 0.0431], ["Si", 0.6376, 0.3692, 0.044], ["Si", 0.8807, 0.1226, 0.0362], ["Si", 0.6208, 0.8659, 0.0369], ["Si", 0.88, 0.6351, 0.0437], ["Si", 0.0471, 0.2268, 0.9941], ["Si", 0.2429, 0.0155, 0.0029], ["Si", 0.0287, 0.7461, 0.0009], ["Si", 0.2225, 0.5305, 0.0051], ["Si", 0.5326, 0.232, 0.9968], ["Si", 0.7274, 0.0115, 0.9922], ["Si", 0.5281, 0.699, 0.9884], ["Si", 0.7512, 0.5107, 0.0012], ["O", 0.4824, 0.9342, 0.8954], ["N", 0.3475, 0.0682, 0.6324], ["O", 0.5252, 0.9908, 0.8053], ["O", 0.9656, 0.6075, 0.6058], ["Ti", 0.6905, 0.4426, 0.688], ["O", 0.9438, 0.1005, 0.711], ["Ti", 0.9046, 0.3293, 0.5198], ["Ti", 0.414, 0.4352, 0.746], ["N", 0.1516, 0.1177, 0.9737], ["Ti", 0.9952, 0.5623, 0.6757], ["Ti", 0.4926, 0.6085, 0.8795], ["O", 0.3475, 0.0404, 0.7283], ["Al", 0.041, 0.7868, 0.7272], ["O", 0.6362, 0.8987, 0.5739], ["N", 0.8818, 0.0398, 0.8091], ["N", 0.2616, 0.3019, 0.4969], ["N", 0.5967, 0.1632, 0.6022], ["N", 0.218, 0.7655, 0.8909], ["O", 0.163, 0.6731, 0.8156], ["O", 0.4847, 0.3157, 0.957], ["O", 0.995, 0.824, 0.9563], ["O", 0.7228, 0.8654, 0.8174], ["N", 0.4673, 0.7062, 0.9361], ["O", 0.8245, 0.5594, 0.6951], ["Al", 0.9887, 0.0928, 0.7655], ["O", 0.3085, 0.5682, 0.5675], ["O", 0.7736, 0.4624, 0.7848], ["Al", 0.3661, 0.3794, 0.9299], ["O", 0.052, 0.9166, 0.7648], ["Ti", 0.3509, 0.4316, 0.5323], ["Ti", 0.3567, 0.7314, 0.7159], ["Ti", 0.1776, 0.3612, 0.6409], ["O", 0.3374, 0.1873, 0.8192], ["Al", 0.3607, 0.923, 0.5173], ["O", 0.6203, 0.4097, 0.6347], ["O", 0.7587, 0.8117, 0.489], ["O", 0.8155, 0.1608, 0.6395], ["O", 0.724, 0.0852, 0.8708], ["O", 0.9099, 0.8684, 0.5725], ["O", 0.0278, 0.2966, 0.9462], ["O", 0.1388, 0.1258, 0.4519], ["O", 0.3058, 0.5821, 0.7429], ["Ti", 0.8478, 0.6283, 0.757], ["Ti", 0.3228, 0.1709, 0.6827], ["O", 0.287, 0.921, 0.8093], ["O", 0.3947, 0.8948, 0.5734], ["Ti", 0.9617, 0.0351, 0.5474], ["O", 0.6403, 0.0557, 0.7344], ["O", 0.7924, 0.3008, 0.4776], ["O", 0.3804, 0.7019, 0.6596], ["O", 0.1205, 0.6319, 0.9863], ["Al", 0.2827, 0.7766, 0.8343], ["O", 0.3432, 0.3406, 0.6518], ["Al", 0.7963, 0.3061, 0.7681], ["O", 0.902, 0.6445, 0.8139], ["O", 0.9987, 0.7619, 0.671], ["O", 0.2793, 0.4669, 0.9636], ["N", 0.7735, 0.2938, 0.7082], ["Ti", 0.8126, 0.5322, 0.8519], ["Ti", 0.5016, 0.2986, 0.622], ["N", 0.174, 0.7974, 0.6035], ["N", 0.6431, 0.5565, 0.8549], ["O", 0.4823, 0.9724, 0.4874], ["O", 0.9802, 0.0835, 0.8983], ["Ti", 0.6545, 0.1255, 0.6795], ["Ti", 0.3592, 0.839, 0.9225], ["Al", 0.2275, 0.2542, 0.7854], ["Al", 0.2246, 0.4144, 0.8629], ["Al", 0.7561, 0.2194, 0.5885], ["O", 0.6298, 0.132, 0.4539], ["O", 0.8741, 0.7908, 0.7479], ["O", 0.267, 0.05, 0.5365], ["Al", 0.163, 0.5587, 0.7743], ["O", 0.4431, 0.3433, 0.5671], ["N", 0.0382, 0.6043, 0.7356], ["N", 0.6159, 0.1142, 0.9729], ["O", 0.4816, 0.8269, 0.7437], ["O", 0.4669, 0.4446, 0.8], ["Al", 0.6133, 0.5147, 0.7918], ["O", 0.9075, 0.6005, 0.8972], ["O", 0.6218, 0.6317, 0.457], ["O", 0.0031, 0.3915, 0.6666], ["N", 0.8732, 0.3675, 0.8707], ["O", 0.0927, 0.235, 0.8509], ["N", 0.9567, 0.4941, 0.5087], ["Al", 0.2165, 0.9712, 0.761], ["Ti", 0.9174, 0.2316, 0.6791], ["Ti", 0.9521, 0.4352, 0.9189], ["O", 0.1477, 0.1234, 0.7671], ["O", 0.2827, 0.81, 0.4893], ["O", 0.1573, 0.2129, 0.6703], ["Ti", 0.0765, 0.6813, 0.8741], ["O", 0.7594, 0.6502, 0.5611], ["O", 0.8205, 0.1137, 0.5508], ["Ti", 0.604, 0.0525, 0.9128], ["O", 0.5907, 0.9753, 0.659], ["O", 0.0269, 0.2019, 0.5251], ["N", 0.568, 0.4774, 0.7256], ["O", 0.2161, 0.8199, 0.7234], ["Ti", 0.527, 0.998, 0.6056], ["O", 0.1983, 0.416, 0.8034], ["O", 0.5098, 0.2122, 0.6825], ["O", 0.3135, 0.2972, 0.7376], ["O", 0.1086, 0.5087, 0.8855], ["O", 0.8351, 0.4496, 0.9631], ["O", 0.2565, 0.0402, 0.8906], ["N", 0.4465, 0.7212, 0.8341], ["Ti", 0.3929, 0.0659, 0.8512], ["O", 0.1718, 0.5459, 0.6491], ["Ti", 0.2471, 0.9745, 0.5965], ["N", 0.7658, 0.9492, 0.9415], ["Ti", 0.0082, 0.7721, 0.6111], ["O", 0.4998, 0.1577, 0.8832], ["Ti", 0.9175, 0.9282, 0.9175], ["O", 0.9856, 0.977, 0.4915], ["O", 0.6935, 0.2213, 0.799], ["O", 0.3177, 0.9154, 0.9724], ["Ti", 0.699, 0.0629, 0.8134], ["Ti", 0.5714, 0.7921, 0.7996], ["O", 0.6425, 0.6013, 0.9821], ["N", 0.8275, 0.3677, 0.5715], ["O", 0.256, 0.2921, 0.9012], ["O", 0.4515, 0.4844, 0.4891], ["Al", 0.4943, 0.9947, 0.7469], ["Ti", 0.7542, 0.809, 0.5487], ["O", 0.942, 0.2529, 0.7848], ["Ti", 0.1491, 0.1525, 0.9096], ["Ti", 0.8931, 0.869, 0.8085], ["Al", 0.871, 0.5334, 0.5636], ["O", 0.1837, 0.326, 0.5833], ["O", 0.0882, 0.0487, 0.5888], ["O", 0.3747, 0.4796, 0.882], ["O", 0.1269, 0.6363, 0.4644], ["Ti", 0.9328, 0.2069, 0.8496], ["O", 0.6605, 0.6676, 0.7728], ["Ti", 0.188, 0.2051, 0.5399], ["Ti", 0.2676, 0.6549, 0.6156], ["O", 0.961, 0.8345, 0.8643]]}, "structure_after_r2scan": {"lattice_angstrom": [[10.88, 0.0, 0.0], [0.0, 10.88, 0.0], [0.0, 0.0, 30.59]], "sites_fractional": [["Si", 0.0261, 0.0217, 0.4433], ["Si", 0.2265, 0.2412, 0.4433], ["Si", 0.0127, 0.5274, 0.4579], ["Si", 0.2231, 0.7321, 0.4462], ["Si", 0.519, 0.0295, 0.443], ["Si", 0.7286, 0.2273, 0.4387], ["Si", 0.5179, 0.5259, 0.4423], ["Si", 0.7209, 0.7315, 0.4395], ["Si", 0.1112, 0.3846, 0.4048], ["Si", 0.3737, 0.1339, 0.4004], ["Si", 0.1234, 0.8731, 0.4001], ["Si", 0.3681, 0.628, 0.4012], ["Si", 0.6229, 0.3781, 0.3996], ["Si", 0.8769, 0.1216, 0.399], ["Si", 0.6169, 0.8791, 0.3989], ["Si", 0.8765, 0.6229, 0.4043], ["Si", 0.9995, 0.2533, 0.3563], ["Si", 0.2515, 0.0002, 0.3564], ["Si", 0.9966, 0.7483, 0.3565], ["Si", 0.246, 0.4979, 0.3572], ["Si", 0.4993, 0.2533, 0.3549], ["Si", 0.7503, 0.997, 0.3551], ["Si", 0.4948, 0.7499, 0.3554], ["Si", 0.7538, 0.5005, 0.3565], ["Si", 0.125, 0.125, 0.3112], ["Si", 0.375, 0.375, 0.3112], ["Si", 0.125, 0.625, 0.3112], ["Si", 0.375, 0.875, 0.3112], ["Si", 0.625, 0.125, 0.3112], ["Si", 0.875, 0.375, 0.3112], ["Si", 0.625, 0.625, 0.3112], ["Si", 0.875, 0.875, 0.3112], ["Si", 0.0, 0.0, 0.2667], ["Si", 0.25, 0.25, 0.2667], ["Si", 0.0, 0.5, 0.2667], ["Si", 0.25, 0.75, 0.2667], ["Si", 0.5, 0.0, 0.2667], ["Si", 0.75, 0.25, 0.2667], ["Si", 0.5, 0.5, 0.2667], ["Si", 0.75, 0.75, 0.2667], ["Si", 0.125, 0.375, 0.2223], ["Si", 0.375, 0.125, 0.2223], ["Si", 0.125, 0.875, 0.2223], ["Si", 0.375, 0.625, 0.2223], ["Si", 0.625, 0.375, 0.2223], ["Si", 0.875, 0.125, 0.2223], ["Si", 0.625, 0.875, 0.2223], ["Si", 0.875, 0.625, 0.2223], ["Si", 0.0, 0.25, 0.1778], ["Si", 0.25, 0.0, 0.1778], ["Si", 0.0, 0.75, 0.1778], ["Si", 0.25, 0.5, 0.1778], ["Si", 0.5, 0.25, 0.1778], ["Si", 0.75, 0.0, 0.1778], ["Si", 0.5, 0.75, 0.1778], ["Si", 0.75, 0.5, 0.1778], ["Si", 0.125, 0.125, 0.1334], ["Si", 0.375, 0.375, 0.1334], ["Si", 0.125, 0.625, 0.1334], ["Si", 0.375, 0.875, 0.1334], ["Si", 0.625, 0.125, 0.1334], ["Si", 0.875, 0.375, 0.1334], ["Si", 0.625, 0.625, 0.1334], ["Si", 0.875, 0.875, 0.1334], ["Si", 0.9944, 0.0027, 0.0886], ["Si", 0.2531, 0.251, 0.0896], ["Si", 0.9967, 0.5001, 0.0893], ["Si", 0.2552, 0.7503, 0.09], ["Si", 0.5023, 0.9948, 0.0876], ["Si", 0.7571, 0.2454, 0.0871], ["Si", 0.5007, 0.4955, 0.0883], ["Si", 0.7474, 0.7539, 0.0885], ["Si", 0.1244, 0.3747, 0.0464], ["Si", 0.3824, 0.1292, 0.0455], ["Si", 0.1267, 0.8784, 0.0492], ["Si", 0.3775, 0.6256, 0.0444], ["Si", 0.6293, 0.3686, 0.0441], ["Si", 0.8798, 0.1227, 0.0369], ["Si", 0.6205, 0.8657, 0.0393], ["Si", 0.8766, 0.6335, 0.0456], ["Si", 0.0451, 0.226, 0.9974], ["Si", 0.2395, 0.015, 0.0066], ["Si", 0.025, 0.7415, 0.0032], ["Si", 0.2216, 0.5279, 0.0052], ["Si", 0.5234, 0.2287, 0.9978], ["Si", 0.7277, 0.0076, 0.9951], ["Si", 0.5242, 0.7056, 0.9938], ["Si", 0.7421, 0.5141, 0.0044], ["O", 0.4841, 0.947, 0.9029], ["N", 0.313, 0.0486, 0.6362], ["O", 0.5183, 0.9901, 0.804], ["O", 0.9576, 0.6075, 0.6095], ["Ti", 0.687, 0.4503, 0.6825], ["O", 0.9355, 0.1244, 0.7174], ["Ti", 0.9134, 0.3159, 0.5208], ["Ti", 0.4231, 0.4395, 0.7439], ["N", 0.1525, 0.1204, 0.9773], ["Ti", 0.9852, 0.5604, 0.6702], ["Ti", 0.5058, 0.6244, 0.8888], ["O", 0.3357, 0.0398, 0.731], ["Al", 0.0376, 0.7876, 0.7293], ["O", 0.6394, 0.8752, 0.5627], ["N", 0.8725, 0.0445, 0.8131], ["N", 0.2563, 0.3012, 0.4955], ["N", 0.5909, 0.1431, 0.5963], ["N", 0.2106, 0.7621, 0.8917], ["O", 0.1683, 0.6657, 0.8162], ["O", 0.4686, 0.2928, 0.9548], ["O", 0.9864, 0.8213, 0.9592], ["O", 0.7124, 0.8761, 0.8236], ["N", 0.4625, 0.7223, 0.9421], ["O", 0.8242, 0.5661, 0.6952], ["Al", 0.9809, 0.108, 0.7715], ["O", 0.3121, 0.5472, 0.5692], ["O", 0.7647, 0.4658, 0.7893], ["Al", 0.3648, 0.3834, 0.928], ["O", 0.0439, 0.9223, 0.7657], ["Ti", 0.3547, 0.4227, 0.5294], ["Ti", 0.3501, 0.7264, 0.7174], ["Ti", 0.1748, 0.3517, 0.6409], ["O", 0.3369, 0.1835, 0.8209], ["Al", 0.3429, 0.9207, 0.5154], ["O", 0.6295, 0.3836, 0.6297], ["O", 0.7737, 0.7951, 0.4841], ["O", 0.7926, 0.1538, 0.6436], ["O", 0.7552, 0.1183, 0.8789], ["O", 0.9048, 0.8354, 0.565], ["O", 0.0233, 0.2951, 0.9493], ["O", 0.1353, 0.1228, 0.4562], ["O", 0.3046, 0.577, 0.7452], ["Ti", 0.8672, 0.6135, 0.7589], ["Ti", 0.3183, 0.1618, 0.6812], ["O", 0.2824, 0.9196, 0.8121], ["O", 0.3907, 0.8911, 0.5703], ["Ti", 0.9564, 0.0085, 0.5478], ["O", 0.6222, 0.0332, 0.7247], ["O", 0.7945, 0.2813, 0.4818], ["O", 0.3761, 0.6948, 0.6613], ["O", 0.1156, 0.6278, 0.9875], ["Al", 0.2822, 0.7725, 0.8358], ["O", 0.3414, 0.3264, 0.6468], ["Al", 0.7842, 0.3101, 0.7715], ["O", 0.9235, 0.6202, 0.8169], ["O", 0.9993, 0.7695, 0.6724], ["O", 0.2781, 0.4676, 0.963], ["N", 0.7712, 0.3188, 0.7117], ["Ti", 0.8214, 0.5337, 0.8568], ["Ti", 0.5011, 0.2837, 0.618], ["N", 0.1806, 0.7709, 0.6038], ["N", 0.6576, 0.5754, 0.8621], ["O", 0.4635, 0.9867, 0.4894], ["O", 0.9887, 0.0671, 0.9049], ["Ti", 0.6363, 0.0866, 0.6693], ["Ti", 0.3531, 0.8469, 0.9245], ["Al", 0.2439, 0.2505, 0.7813], ["Al", 0.1652, 0.3688, 0.8601], ["Al", 0.7533, 0.2058, 0.5887], ["O", 0.6268, 0.1278, 0.4555], ["O", 0.8738, 0.7802, 0.7543], ["O", 0.2363, 0.0324, 0.5396], ["Al", 0.1615, 0.5511, 0.775], ["O", 0.4362, 0.3206, 0.5635], ["N", 0.0354, 0.6008, 0.7363], ["N", 0.6158, 0.1128, 0.9764], ["O", 0.468, 0.8222, 0.7461], ["O", 0.4882, 0.4433, 0.7966], ["Al", 0.6179, 0.5311, 0.8048], ["O", 0.9114, 0.6014, 0.9024], ["O", 0.62, 0.6291, 0.4565], ["O", 0.9898, 0.3908, 0.6639], ["N", 0.8646, 0.3674, 0.8772], ["O", 0.0763, 0.231, 0.8603], ["N", 0.9635, 0.4805, 0.5095], ["Al", 0.2068, 0.9723, 0.7644], ["Ti", 0.8955, 0.2414, 0.6814], ["Ti", 0.9473, 0.4351, 0.9254], ["O", 0.1422, 0.1286, 0.7718], ["O", 0.2765, 0.801, 0.4888], ["O", 0.1539, 0.2181, 0.6752], ["Ti", 0.076, 0.6713, 0.8731], ["O", 0.7552, 0.6191, 0.5573], ["O", 0.819, 0.0855, 0.5568], ["Ti", 0.6199, 0.0528, 0.9182], ["O", 0.5806, 0.9416, 0.6468], ["O", 0.0238, 0.178, 0.5328], ["N", 0.5494, 0.489, 0.7101], ["O", 0.2105, 0.8151, 0.727], ["Ti", 0.5369, 0.9729, 0.5912], ["O", 0.1863, 0.4004, 0.8019], ["O", 0.5001, 0.1877, 0.6747], ["O", 0.3298, 0.2966, 0.7358], ["O", 0.1035, 0.4985, 0.8851], ["O", 0.8276, 0.4505, 0.9667], ["O", 0.2648, 0.0391, 0.8939], ["N", 0.448, 0.7287, 0.8406], ["Ti", 0.3973, 0.0604, 0.851], ["O", 0.1706, 0.5316, 0.6512], ["Ti", 0.2388, 0.9494, 0.5982], ["N", 0.7585, 0.9502, 0.9419], ["Ti", 0.0161, 0.7931, 0.613], ["O", 0.5404, 0.1393, 0.8687], ["Ti", 0.916, 0.9191, 0.9181], ["O", 0.98, 0.9673, 0.4905], ["O", 0.6791, 0.2092, 0.7949], ["O", 0.3092, 0.9153, 0.9746], ["Ti", 0.6795, 0.0733, 0.825], ["Ti", 0.5642, 0.7965, 0.8026], ["O", 0.6356, 0.6048, 0.9835], ["N", 0.8394, 0.3498, 0.5731], ["O", 0.2572, 0.2934, 0.8995], ["O", 0.4574, 0.4771, 0.4882], ["Al", 0.4824, 0.9884, 0.7469], ["Ti", 0.7592, 0.7747, 0.542], ["O", 0.9251, 0.2593, 0.7944], ["Ti", 0.1527, 0.1466, 0.9135], ["Ti", 0.8816, 0.8768, 0.8106], ["Al", 0.8797, 0.5193, 0.5647], ["O", 0.173, 0.3066, 0.5839], ["O", 0.058, 0.9714, 0.5997], ["O", 0.4197, 0.4891, 0.8897], ["O", 0.1256, 0.6276, 0.4642], ["Ti", 0.9069, 0.2016, 0.8575], ["O", 0.6445, 0.6711, 0.7769], ["Ti", 0.1882, 0.1991, 0.538], ["Ti", 0.2716, 0.6329, 0.6177], ["O", 0.9515, 0.8295, 0.8646]]}, "definitions": "The barrier for holes is the channel's valence edge less the insulator's, and that for electrons is the insulator's conduction edge less the channel's. By our own rule, the glass's valence edge passes over one filled level for every 20 anions, which in oxides usually puts it 0.2 to 0.7 eV under the highest, and with nitrogen can put it further. Its conduction edge passes over up to as many empty levels that are spread over fewer than ten atoms.", "notes_on_the_results": {"why_null": "Most of this design's stacks have no gap, so charge can cross their interfaces and pin the line-up. The mean barriers are left null, as are those of each stack with no gap."}, "run_times": ["r²SCAN and HSE06 on the channel's crystal in our DFT code (8 atoms): 26 s on 16 vCPUs (Intel Xeon).", "melt, quench and vibrations of the glass with PET-MAD, 6 runs (110 atoms): 1,560 to 2,005 s each on 4 vCPUs (AMD EPYC).", "r²SCAN relaxation of the glass in our DFT code, 6 runs (110 atoms): 157 to 852 s each on 16 vCPUs (AMD EPYC).", "levels of the glass in our DFT code, once with HSE06 and twice with dielectric-dependent PBE0, 6 runs (110 atoms): 272 to 704 s each on 16 vCPUs (AMD EPYC, Intel Xeon).", "melt and quench of the insulator on the channel with PET-MAD, 10 runs (226 atoms): 1,155 to 1,613 s each on 16 vCPUs (AMD EPYC).", "r²SCAN relaxation of the stack in our DFT code, 10 runs (226 atoms): 199 to 655 s each on 16 vCPUs (AMD EPYC, Intel Xeon)."]}